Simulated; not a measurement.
{"formula": "PtTeBr2", "space_group": "P-1", "property": "orbital make-up of the electronic states", "method": {"name": "r²SCAN+rVV10, with Löwdin's projections of the states", "program": "our DFT code", "known_error": "In our tests on 61 crystals, our DFT code and VASP agreed within 0.05 eV on a centre and 1 point on a share nine times in ten, but another choice of orbitals often changes a share by 10 to 60% of itself, and typically moves a centre by 0.1 eV, or by 0.3 for an early metal's d and 0.7 for a metal's p."}, "notes": ["Our DFT code projects the states on free atoms' orbitals, made orthogonal by Löwdin's method, and our own script averages over energy, so counts and shares are approximate.", "A shell's centre is the mean energy of the middle 80% of its filled states, over all its element's atoms, and its marks are the means around their 10% and 90% points. Its count includes its share of the bonds, so a formally empty shell has one too.", "Energies are from the valence-band top, and states are counted down to −12 eV, or −17 for Te 5s, Te 5p and Br 4p. A shell may have gaps between its marks, so its centre is a mean and needn't be a level. Weight in a distant band can pull a mark far out, and the centre too.", "The shares of the highest filled and the lowest empty state are means over any states that are degenerate with them. Those within 0.3 eV can differ, since a flatter band nearby can outweigh that state.", "The rest of the states lies in shells that aren't named, such as most elements' outer s, or in no orbital, as between the atoms. Most metals' empty p shells aren't projected on, so their neighbours' counts and shares take in part of that weight.", "These states are calculated without spin–orbit coupling, which would split Br 4p, Pt 5d and Te 5p."], "caution": "The crystal's structure or ground state is in some doubt; see the notes after the results.", "structure": {"cell": {"a": 4.01, "b": 6.893, "c": 8.192, "alpha": 72.47, "beta": 84.85, "gamma": 84.32}, "sites": [["Pt", "2i", 0.2262, 0.2445, 0.4967], ["Te", "2i", 0.3099, 0.9891, 0.3215], ["Br", "2i", 0.1777, 0.4796, 0.6891], ["Br", "2i", 0.3057, 0.7855, 0.9368]], "relaxed_in": "r²SCAN+rVV10", "starting_structure": "a calculated one from the Open Quantum Materials Database"}, "values": {"filled_shells": {"Pt 5d": {"electrons_per_atom": 8.9, "centre_eV": -2.83, "lower_mark_eV": -5.0, "upper_mark_eV": -1.0}, "Te 5s": {"electrons_per_atom": 1.9, "centre_eV": -11.22, "lower_mark_eV": -13.1, "upper_mark_eV": -4.4}, "Te 5p": {"electrons_per_atom": 3.6, "centre_eV": -3.82, "lower_mark_eV": -6.3, "upper_mark_eV": -0.8}, "Br 4p": {"electrons_per_atom": 5.3, "centre_eV": -2.54, "lower_mark_eV": -5.1, "upper_mark_eV": -0.7}}, "shares_within_0.3_eV_of_the_valence_band_top_percent": {"Br 4p": 48, "Pt 5d": 24, "Te 5p": 18, "Te 5s": 5, "the rest": 4}, "shares_within_0.3_eV_of_the_conduction_band_bottom_percent": {"Te 5p": 39, "Br 4p": 31, "Pt 5d": 20, "Te 5s": 1, "the rest": 8}, "shares_of_the_highest_filled_state_percent": {"Br 4p": 51, "Pt 5d": 20, "Te 5p": 19, "Te 5s": 4, "the rest": 5}, "shares_of_the_lowest_empty_state_percent": {"Te 5p": 40, "Br 4p": 32, "Pt 5d": 19, "Te 5s": 2, "the rest": 8}}, "ground_state": {"method": "r²SCAN+rVV10", "program": "our DFT code", "energy_above_hull_meV_per_atom": 3, "magnetic_order": "none"}, "notes_on_the_results": {"notes": ["The remaining notes are on the crystal's structure and ground state.", "In our tests on compounds of Rh, Ir, Pd, Pt or Au with oxygen or a halogen, so narrow a gap in r²SCAN+rVV10 was typically 45 to 65% narrower than HSE06's, which may itself be too wide."]}, "run_times": {"this_property": ["Our DFT code, r²SCAN+rVV10 single point with density of states (8 atoms, 160 k-points, 882-point k-mesh for the density of states): 47 s on 16 vCPUs (Intel Xeon)."]}}